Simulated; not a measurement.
{"formula": "Ba2MgP2", "space_group": "Cmc2_1", "property": "pair of antisites", "of": {"defect": "Ba and Mg on each other's sites", "charge": 0}, "method": {"name": "r²SCAN+rVV10 supercell, relaxed in a fixed cell", "program": "dft", "known_error": "It wasn't checked against measurement; in our tests larger cells changed it by up to 0.52 eV, and may change it by more where the two atoms aren't neighbours or leave their sites."}, "notes": ["Two nearby atoms of unlike elements, from among Ba and Mg, were exchanged in a supercell of 60 atoms that repeats every 13.4 Å, and all atoms were relaxed in the fixed cell.", "Only the neutral defect was calculated, though in a crystal with a gap a charged one may cost less.", "An element's sites are numbered in the order in which the structure lists them.", "The remaining notes are on the crystal's structure and ground state.", "The gap in r²SCAN+rVV10 is typically 20 to 30% too narrow, by our tests."], "structure": {"cell": {"a": 4.468, "b": 16.898, "c": 8.002}, "sites": [["Ba", "4a", 0, 0.0445, 0], ["Ba", "4a", 0, 0.2033, 0.3273], ["Mg", "4a", 0, 0.4074, 0.1397], ["P", "4a", 0, 0.1674, 0.7097], ["P", "4a", 0, 0.4458, 0.8061]], "relaxed_in": "r²SCAN+rVV10", "starting_structure": "a calculated one, made by putting other elements into a structure from the Materials Project or the Crystallography Open Database and relaxing it with the learned potential PET-OMat"}, "values": {"energy_to_exchange_two_nearby_atoms_eV": 1.98}, "ground_state": {"method": "r²SCAN+rVV10", "program": "dft", "energy_above_hull_meV_per_atom": 0, "magnetic_order": "none"}, "notes_on_the_results": {"notes": ["The cheapest pair is Ba1–Mg (3.41 Å), whose exchange takes 1.98 eV.", "The mean distance to the atoms that were nearest to each site goes from 3.28 to 3.34 Å with Mg on Ba1's site (1 Mg, 1 Ba and 5 P, which end at 2.52 to 4.39 Å) and from 2.70 to 3.00 Å with Ba on Mg's site (4 P). Those atoms are each site's nearest before the swap, and needn't be so afterwards. The distances that shorten by 0.4 Å or more, to under 3.6 Å, are 1 Ba–Mg from 4.27 to 3.47 Å, 3 Mg–P from 3.17 to 2.56 Å and 2 Mg–Mg from 3.74 to 3.15 Å. One Mg atom moves by 1.0 Å.", "The crystal's gap in r²SCAN+rVV10 is 1.20 eV, and the swap leaves no level deep in it, and no free electrons or holes.", "A learned potential (PET-OMat) gave DFT its first guesses, and found no other low minimum by pushing the atoms around this pair, leaving aside any in which it goes back. Also relaxed: Ba1–Mg (3.74 Å), 0.19 eV higher; Ba2–Mg (3.76 Å), 0.67 eV higher; Ba2–Mg (3.84 Å), 0.69 eV higher."]}, "run_times": {"this_property": ["The learned potential PET-OMat, relaxations of a supercell with an antisite pair (60 atoms, 4 defect positions): 73 s on 16 vCPUs (AMD EPYC).", "r²SCAN+rVV10 relaxation in a fixed cell, 5 runs (60 atoms, 4 k-points): from 26 s (5 steps) to 47 s (6 steps) on 16 vCPUs (Intel Xeon), summing to 3.1 min.", "r²SCAN+rVV10 single point, 9 runs (60 atoms): from 18 s to 45 s (both of those: 4 k-points, spin-polarised) on 16 vCPUs, summing to 4.7 min.", "r²SCAN+rVV10 single point (10 atoms, 48 k-points): 9 s on 4 vCPUs (Intel Xeon).", "r²SCAN+rVV10 single point (10 atoms, 24 k-points): 9 s on 4 vCPUs (Intel Xeon Platinum 8488C).", "Together these used 2.4 vCPU-hours.", "Its runs, timed or not, include those on the perfect crystal."]}}